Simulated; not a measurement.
{"formula": "NaLa2(CO3)3F", "space_group": "P-6m2", "property": "band gap", "method": {"name": "HSE06, without phonons or spin–orbit coupling, but for the values that name the coupling", "program": "dft"}, "structure": {"cell": {"a": 5.099, "c": 8.657}, "sites": [["Na", "1a", 0, 0, 0], ["La", "2h", "1/3", "2/3", 0.2749], ["C", "1b", 0, 0, 0.5], ["C", "2i", "2/3", "1/3", 0.1938], ["O", "3k", 0.1456, 0.8544, 0.5], ["O", "6n", 0.8119, 0.1881, 0.1964], ["F", "1c", "1/3", "2/3", 0]], "relaxed_in": "r²SCAN", "starting_structure": "a calculated one from the Open Quantum Materials Database"}, "values": {"band_gap_eV": 6.02, "gap_type": "direct", "valence_top_at": "Γ", "conduction_bottom_at": "Γ", "least_direct_gap_eV": 6.02, "band_gap_with_spin_orbit_eV": 6.02}, "ground_state": {"method": "r²SCAN", "program": "dft", "energy_above_hull_meV_per_atom": 0, "band_gap_eV": 4.27, "magnetic_order": "none"}, "notes_on_the_results": {"notes": ["The valence bands are as high at A, to within 0.01 eV.", "Spin–orbit coupling doesn't change the gap in r²SCAN on this structure, and so is taken not to change HSE06's."], "on_the_method": {"known_error": "In our tests on 19 crystals other than halides to which it gave over 6 eV, HSE06 missed the measured gap, mostly an edge of absorption, by 0.65 eV on average, and was usually too narrow."}}, "run_times": {"this_property": ["HSE06 single point with band energies (16 atoms, 48 k-points, bands at 4 k-points): 56 s on 16 vCPUs (AMD EPYC).", "r²SCAN+SOC single point with band energies (16 atoms, 75 k-points, with a search for the band edges): 59 s on 16 vCPUs (AMD EPYC).", "Together these used 31 vCPU-minutes.", "Of these, the runs added for a study of the band edges with spin–orbit coupling used 16 vCPU-minutes."]}}